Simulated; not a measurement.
{"formula": "ZnMoO4", "space_group": "P-1", "property": "effective masses", "method": {"name": "r²SCAN without spin–orbit coupling or phonons, as the bare bands' conductivity masses, averaged over each edge's carriers at 300 K", "program": "The DFT code and BoltzTraP2 26.3.1"}, "notes": ["A carrier's mass is the harmonic mean over directions.", "The distance to the next band is the least at one k-point, among the states within 0.1 eV of the edge.", "A density-of-states mass gives the effective density of states at 300 K, and can lie under the conductivity mass where a band isn't parabolic.", "Coordinates of k are in the reciprocal axes of the conventional cell.", "The remaining notes are on the crystal's structure and ground state.", "In a wide-gap oxide of Ti, V, Nb, Ta, Mo or W, the gap in r²SCAN is typically 0 to 15% below the measured edge of absorption, by our tests."], "caution": "Some of these results are doubtful; see the notes after them.", "values": {"electron_mass_mₑ": 5.3, "electron_masses_by_direction_mₑ": {"at 10° from a": 3.4, "at 28° from the normal to the ab plane": 4.8, "at 28° from b": 16}, "electron_density_of_states_mass_mₑ": 4.8, "effective_density_of_conduction_states_at_300_K_per_cm3": 2.6e+20, "conduction_bottom_at": "zone-boundary point k = (0, 0, 0.5)", "distance_to_the_next_conduction_band_eV": 0.02, "hole_mass_mₑ": 14, "hole_masses_by_direction_mₑ": {"at 14° from the normal to the bc plane": 9.3, "at 16° from c": 17, "at 6° from b": 21}, "hole_density_of_states_mass_mₑ": 11, "effective_density_of_valence_states_at_300_K_per_cm3": 9e+20, "valence_top_at": "near k = (−0.33, 0.47, 0.25)", "distance_to_the_next_valence_band_eV": 0.01}, "structure": {"cell": {"a": 6.955, "b": 8.34, "c": 9.695, "alpha": 96.58, "beta": 107.02, "gamma": 101.71}, "sites": [["Zn", "2i", 0.0322, 0.1144, 0.2877], ["Zn", "2i", 0.2537, 0.6952, 0.9099], ["Zn", "2i", 0.4662, 0.3056, 0.512], ["Mo", "2i", 0.0226, 0.2964, 0.625], ["Mo", "2i", 0.3003, 0.3969, 0.1602], ["Mo", "2i", 0.4943, 0.0108, 0.2433], ["O", "2i", 0.0221, 0.123, 0.7141], ["O", "2i", 0.0487, 0.2681, 0.1432], ["O", "2i", 0.1425, 0.2723, 0.4837], ["O", "2i", 0.1523, 0.4805, 0.7531], ["O", "2i", 0.2347, 0.7005, 0.4612], ["O", "2i", 0.2546, 0.5619, 0.0725], ["O", "2i", 0.2643, 0.867, 0.7625], ["O", "2i", 0.3396, 0.9048, 0.0699], ["O", "2i", 0.3507, 0.1372, 0.3181], ["O", "2i", 0.441, 0.289, 0.0768], ["O", "2i", 0.4467, 0.4775, 0.3501], ["O", "2i", 0.4501, 0.135, 0.6465]], "relaxed_in": "r²SCAN", "starting_structure": "a measured one from the Crystallography Open Database"}, "ground_state": {"method": "r²SCAN", "program": "dft", "energy_above_hull_meV_per_atom": 0, "magnetic_order": "none"}, "notes_on_the_results": {"on_the_method": {"known_error": "We have no test on bands as narrow as its electrons' and holes', whose masses depend strongly on the functional, and whose real carriers often hop as small polarons."}}, "run_times": {"this_property": ["r²SCAN single point with band energies, 6 runs (36 atoms, 24 k-points): from 10 s (bands at 1 k-point) to 2.8 min (bands at 301 k-points) on 16 vCPUs, summing to 6.9 min.", "BoltzTraP2, band interpolation and Boltzmann transport (36 atoms, 17 bands, 375 irreducible k-points): 8 s on 4 vCPUs (AMD EPYC).", "Together these used 1.9 vCPU-hours."]}}